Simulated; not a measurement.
{"formula": "RhPdCuAl", "space_group": "F-43m", "property": "Bader charges", "method": {"name": "r²SCAN, with Bader's analysis of the density", "program": "our DFT code", "known_error": "In our tests on over 100 crystals, our DFT code's and VASP's mean charges of an element differed by 0.01 e in the median, and by about 0.3 e at most, in perchlorates, where our DFT code's match a calculation with all the electrons."}, "notes": ["A Bader charge is not an oxidation state: in a salt it's usually smaller, and in an alloy it also counts how the atoms share the space.", "Our own script averages the atoms' charges, and gives any maximum of the density on a bond between two like atoms of a non-metal or metalloid to those atoms.", "Electrons between the atoms, as in an electride, count as an atom's unless the density has a maximum there."], "structure": {"cell": {"a": 5.956}, "sites": [["Rh", "4a", 0, 0, 0], ["Pd", "4b", 0.5, 0.5, 0.5], ["Cu", "4c", 0.25, 0.25, 0.25], ["Al", "4d", 0.75, 0.75, 0.75]], "relaxed_in": "r²SCAN", "starting_structure": "a calculated one from the Alexandria database"}, "values": {"mean_charges_e": {"Rh": -1.15, "Pd": -0.98, "Cu": 0.19, "Al": 1.94}, "mean_basin_volumes_Å3": {"Rh": 18.7, "Pd": 17.7, "Cu": 10.6, "Al": 5.8}}, "ground_state": {"method": "r²SCAN", "program": "our DFT code", "energy_above_hull_meV_per_atom": 40, "magnetic_order": "none"}, "run_times": {"this_property": ["Our DFT code, r²SCAN single point with Bader charges (4 atoms, 16×16×16 k-mesh): 13 s on 4 vCPUs (AMD EPYC)."]}}